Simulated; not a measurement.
{"formula": "La2CrO6", "space_group": "C2/c", "property": "orbital make-up of the electronic states", "method": {"name": "r²SCAN, with Löwdin's projections of the states", "program": "our DFT code", "known_error": "In our tests on 61 crystals, our DFT code and VASP agreed within 0.05 eV on a centre and 1 point on a share nine times in ten, but another choice of orbitals often changes a share by 10 to 60% of itself, and typically moves a centre by 0.1 eV, or by 0.3 for an early metal's d and 0.7 for a metal's p."}, "notes": ["Our DFT code projects the states on free atoms' orbitals, made orthogonal by Löwdin's method, and our own script averages over energy, so counts and shares are approximate.", "A shell's centre is the mean energy of the middle 80% of its filled states, over all its element's atoms, and its marks are the means around their 10% and 90% points. Its count includes its share of the bonds, so a formally empty shell has one too.", "What a shell has below the lowest energy that is counted, as in the 2s bands of N, O and F, is left out, so its count can be short.", "Energies are from the valence-band top, and states are counted down to −12 eV. A shell may have gaps between its marks, so its centre is a mean and needn't be a level. Weight in a distant band can pull a mark far out, and the centre too.", "The shares of the highest filled and the lowest empty state are means over any states that are degenerate with them. Those within 0.3 eV can differ, since a flatter band nearby can outweigh that state.", "The rest of the states lies in shells that aren't named, such as most elements' outer s, or in no orbital, as between the atoms. Most metals' empty p shells aren't projected on, so their neighbours' counts and shares take in part of that weight.", "The d shell of La is wide enough to take in part of the neighbours' states, so its weight in the filled states can be too high.", "The f shell of La is empty in the free atom, so its count is mixed in from other states, and its weight in the filled states depends much on the projection.", "The remaining notes are on the crystal's structure and ground state.", "The gap in r²SCAN is typically 20 to 30% too narrow, by our tests."], "structure": {"cell": {"a": 14.443, "b": 4.403, "c": 8.448, "beta": 107.28}, "sites": [["La", "8f", 0.1697, 0.0076, 0.0847], ["Cr", "4e", 0, 0.4579, 0.25], ["O", "8f", 0.0013, 0.2366, 0.4074], ["O", "8f", 0.0977, 0.3332, 0.7975], ["O", "8f", 0.2437, 0.4791, 0.622]], "relaxed_in": "r²SCAN", "starting_structure": "a measured one from the Crystallography Open Database"}, "values": {"filled_shells": {"La 5d": {"electrons_per_atom": 1.1, "centre_eV": -1.83, "lower_mark_eV": -4.3, "upper_mark_eV": -0.6}, "La 4f": {"electrons_per_atom": 0.2, "centre_eV": -0.95, "lower_mark_eV": -2.9, "upper_mark_eV": -0.1}, "Cr 3d": {"electrons_per_atom": 3.9, "centre_eV": -4.47, "lower_mark_eV": -4.9, "upper_mark_eV": -3.3}, "O 2p": {"electrons_per_atom": 4.7, "centre_eV": -2.13, "lower_mark_eV": -4.6, "upper_mark_eV": -0.4}}, "shares_within_0.3_eV_of_the_valence_band_top_percent": {"O 2p": 87, "La 4f": 4, "La 5d": 3, "Cr 3d": 1, "the rest": 4}, "shares_within_0.3_eV_of_the_conduction_band_bottom_percent": {"Cr 3d": 55, "O 2p": 35, "La 5d": 4, "La 4f": 1, "the rest": 5}, "shares_of_the_highest_filled_state_percent": {"O 2p": 89, "La 4f": 4, "La 5d": 3, "the rest": 4}, "shares_of_the_lowest_empty_state_percent": {"Cr 3d": 54, "O 2p": 33, "La 5d": 6, "La 4f": 1, "the rest": 6}}, "ground_state": {"method": "r²SCAN", "program": "our DFT code", "energy_above_hull_meV_per_atom": 0, "magnetic_order": "none"}, "run_times": {"this_property": ["Our DFT code, r²SCAN single point with density of states (18 atoms, 108 k-points, 1,183-point k-mesh for the density of states): 41 s on 16 vCPUs (AMD EPYC)."]}}